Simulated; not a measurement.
{"formula": "Ru", "space_group": "P6_3/mmc", "property": "the elastic constants, and the bulk, shear and Young's moduli", "method": {"name": "small strains, starting from the crystal as relaxed in BLYP", "program": "our DFT code", "run_in": "BLYP", "as_run": ["Our DFT code strained the relaxed crystal, in BLYP."], "in_general": "The cell is strained slightly along each independent direction, its atoms are relaxed, and the elastic constants are read from the stresses, in the ground state's own method and magnetic order. The moduli are Hill's means for a dense polycrystal at 0 K. They say how a perfect crystal gives at first, and nothing of when it yields or breaks. Our DFT code, VASP or ABINIT gives the forces and stresses, and our own scripts fit the constants to them. Outside our DFT code they also relax the atoms, and they correct VASP's stress for its cutoff."}, "notes": ["Our DFT code strained the relaxed crystal, in BLYP."], "structure": {"cell": {"a": 2.767, "c": 4.351}, "sites": [["Ru", "2c", "1/3", "2/3", 0.25]], "relaxed_in": "BLYP", "starting_structure": "a measured one from the Crystallography Open Database"}, "values": {"bulk_modulus_in_GPa": 271, "shear_modulus_in_GPa": 163, "Young's_modulus_in_GPa": 408}, "notes_on_the_results": {"notes": ["Elastic constants in GPa (atoms relaxed under strains of about 2%, x along a and y in the plane of a and b): C₁₁ = 481, C₁₂ = 158, C₁₃ = 155, C₃₃ = 545, C₄₄ = 156.", "A polycrystal, by Hill's mean: bulk modulus 271 GPa, shear modulus 163 GPa, Young's modulus 408 GPa, Poisson's ratio 0.25."]}, "run_times": {"this_calculation": ["Our DFT code, BLYP relaxation in a fixed cell for the elastic constants, 2 runs (2 atoms, 15,979 k-points, 1 step): 3 to 4 s each on 4 vCPUs (AMD EPYC).", "Our DFT code, BLYP relaxation in a fixed cell for the elastic constants, 2 runs (2 atoms, 15,979 k-points, 3 steps): 13 to 17 s each on 16 vCPUs (AMD EPYC).", "Together these used 8.5 vCPU-minutes."]}}